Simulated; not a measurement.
{"formula": "Na3PuV2S6", "space_group": "C2/m", "property": "a calculation that gave no result", "of": {"calculation": "small strains"}, "method": {"name": "small strains, for the crystal as relaxed in r²SCAN", "program": "The DFT code for the ground state"}, "notes": ["The remaining notes are on the crystal's structure and ground state.", "A partly filled 5f shell has several states in r²SCAN, and a calculation can end in one that is up to 0.1 eV per atom above the lowest, with another gap and another ranking of the magnetic orders.", "r²SCAN puts the filled 5f levels of plutonium too high and the empty ones too low, so the real gap may be much wider than r²SCAN's.", "r²SCAN can choose the wrong magnetic order, or give one to a crystal that really has none."], "caution": "The crystal's structure or ground state is in some doubt; see the notes after the results.", "structure": {"cell": {"a": 6.404, "b": 11.161, "c": 6.942, "beta": 108.21}, "sites": [["Na", "2a", 0, 0, 0], ["Na", "4g", 0, 0.3375, 0], ["Pu", "2d", 0, 0.5, 0.5], ["V", "4h", 0, 0.1663, 0.5], ["S", "4i", 0.2152, 0, 0.7148], ["S", "8j", 0.2504, 0.1791, 0.2873]], "relaxed_in": "r²SCAN", "starting_structure": "a calculated one from the Alexandria database"}, "ground_state": {"method": "r²SCAN", "program": "dft", "energy_above_hull_meV_per_atom": 3, "magnetic_order": "ferromagnetic"}, "notes_on_the_results": {"notes": ["A strained cell's electrons did not reach self-consistency.", "The remaining notes are on the crystal's structure and ground state.", "The ground state's moments on plutonium are the spins alone, without the orbital moments that spin–orbit coupling brings. The real moments on plutonium, and their order, may be quite different, or they may vanish."]}, "run_times": {"this_calculation": ["r²SCAN relaxation in a fixed cell for the elastic constants, 5 runs (12 atoms, 10×10×10 k-mesh, spin-polarised): from 3.8 min (4 steps) to 30 min (10 steps) on 16 vCPUs, summing to 76 min.", "r²SCAN relaxation in a fixed cell for the elastic constants, with its SCF unconverged, 9 runs (12 atoms, 10×10×10 k-mesh, spin-polarised): 6.6 to 28 min each on 16 vCPUs, summing to 2.1 h.", "Together these used 54 vCPU-hours."]}}